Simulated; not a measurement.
{"formula": "Sc3N2", "space_group": "P-3m1", "property": "surface energy and work function", "of": {"face": "(1 0 -1 0)", "termination": "half a plane of Sc, with ScN at 0.93 Å beneath it as cut"}, "method": {"name": "r²SCAN on a slab", "program": "dft", "known_error": "In our r²SCAN tests, work functions were 0.2 eV too low on average and up to 0.7 (37 faces of 16 crystals), and five elements' mean surface energies within 21% of measurement; compounds' are untested."}, "notes": ["The surface stress is rough: in our test on one face of a metal, it went from 0.8 to 1.9 N/m with the mesh and the thickness.", "The cut leaves half of one plane on each side, and a face that ends in a whole plane can have very different values.", "The cut breaks 43.3 Sc–Sc (3.10 to 3.49 Å) and 19.7 Sc–N (2.18 to 2.29 Å) bonds per nm², for the two new faces together.", "The slab is bare and stoichiometric. A learned potential (PET-OMat) chose its cut and starting positions, from which r²SCAN relaxed it. A reconstruction may have been missed, and no other thickness was tried."], "caution": "Some of these results are doubtful; see the notes after them.", "structure": {"cell": {"a": 3.211, "c": 7.921}, "sites": [["Sc", "1a", 0, 0, 0], ["Sc", "2d", "1/3", "2/3", 0.3133], ["N", "2d", "1/3", "2/3", 0.8304]], "relaxed_in": "r²SCAN", "starting_structure": "a calculated one from the Alexandria database", "slab": {"atoms": 60, "thickness_A": 16.7, "surface_cell": {"a": 6.42, "b": 7.92, "gamma": 90.0}}}, "values": {"surface_energy_J_per_m2": 2.17, "work_function_eV": 3.39, "tensile_surface_stress_averaged_over_directions_N_per_m": 0.4, "outer_atoms_move_out_from_slab_middle_A": {"Sc": -0.19}}, "ground_state": {"method": "r²SCAN", "program": "dft", "energy_above_hull_meV_per_atom": 13, "magnetic_order": "none"}, "notes_on_the_results": {"notes": ["Another cut of this face, which the learned potential puts about as low or lower, wasn't calculated to the end or failed a check."]}, "run_times": {"this_property": ["The learned potential PET-OMat, first guess at the structure, which DFT may not use (5 atoms): 7 s on 4 vCPUs (Intel Xeon).", "The learned potential PET-OMat, screening and relaxations of candidate slabs, 3 runs (at most 112 atoms): from 22 s (1 face) to 1.8 min (14 faces) on 16 vCPUs, summing to 3.1 min.", "r²SCAN relaxation in a fixed cell, 4 runs (cell with vacuum): from 8 s (10 atoms, 144 k-points, 5 steps) to 69 s (30 atoms, 60 k-points, 8 steps) on 16 vCPUs (AMD EPYC), summing to 3.3 min.", "r²SCAN single point, 4 runs: from 12 s (10 atoms, 289 k-points, cell with vacuum) to 50 s (5 atoms, 2,975 k-points) on 4 vCPUs, summing to 2.1 min.", "r²SCAN single point, 4 runs: from 28 s (10 atoms, 1,512 k-points) to 61 s (30 atoms, 119 k-points, cell with vacuum) on 16 vCPUs (AMD EPYC), summing to 3.2 min.", "Together these used 2.7 vCPU-hours.", "These runs were for 4 cuts of its faces together."]}}